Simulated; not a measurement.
{"formula": "Ru5Si3", "space_group": "P6_3/mcm", "property": "plasma frequency and Fermi velocity", "method": {"name": "r²SCAN", "program": "The DFT code and BoltzTraP2 26.3.1", "known_error": "In our tests on 28 metals, its plasma frequencies missed the measured ones by 13% in the median and were mostly too high, most of all in the magnets Fe and FeSn, at 1.7 and 2.6 times the measured."}, "notes": ["BoltzTraP2 interpolated the bands from 240 irreducible k-points. The sums over the Fermi surface are at 300 K, without spin–orbit coupling. The plasma frequency is Drude's, unscreened. All electrons are taken to have one mean free path λ, which isn't calculated. Correlations that make electrons heavier are left out."], "caution": "The crystal's structure or ground state is in some doubt; see the notes after the results.", "structure": {"cell": {"a": 6.847, "c": 5.187}, "sites": [["Ru", "4d", "1/3", "2/3", 0], ["Ru", "6g", 0.2512, 0, 0.25], ["Si", "6g", 0.6031, 0, 0.25]], "relaxed_in": "r²SCAN", "starting_structure": "a calculated one from the Alexandria database"}, "values": {"plasma_frequency_eV": 2.72, "rms_fermi_velocity_1e5_m_per_s": 2.68, "resistivity_times_mean_free_path_1e-16_ohm_m2": 19.3, "lowest_plasma_frequency_eV": 1.74, "highest_plasma_frequency_eV": 4.02, "resistivity_times_mean_free_path_along_best_axis_1e-16_ohm_m2": 9.44, "resistivity_times_mean_free_path_along_worst_axis_1e-16_ohm_m2": 40.5}, "ground_state": {"method": "r²SCAN", "program": "dft", "energy_above_hull_meV_per_atom": 68, "magnetic_order": "none"}, "notes_on_the_results": {"notes": ["The plasma frequency is 1.74 eV in the ab plane and 4.02 along c, with a root mean square of 2.72. On their own k-mesh, these sums have 0.52 states per eV and atom at the Fermi level.", "The resistivity times λ is 40.5 × 10⁻¹⁶ Ω m² in the ab plane and 9.44 along c, with a harmonic mean of 19.3.", "The remaining notes are on the crystal's structure and ground state.", "Another structure of this formula, one from the Materials Project in space group Pbam, lies 30 meV per atom below the crystal."]}, "run_times": {"this_property": ["r²SCAN single point with band energies, 5 runs (16 atoms, 288 k-points): from 9 s (bands at 40 k-points) to 28 s (bands at 320 k-points) on 16 vCPUs (AMD EPYC), summing to 86 s.", "BoltzTraP2, band interpolation and Boltzmann transport, 3 runs (16 atoms, 8 bands): from 4 s (40 irreducible k-points) to 4 s (240 irreducible k-points) on 4 vCPUs, summing to 12 s.", "Together these used 24 vCPU-minutes."]}}